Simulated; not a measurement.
{"material": "amorphous SiO₂/largely crystalline HfO₂ with an oxide layer of 50% Dy and 50% Nd", "family": "dipole layers between amorphous silica and largely crystalline hafnia", "design": {"dopant": "Dy", "codopant": "Nd", "share": 50}, "added_cations_1e14_per_cm2": {"Dy": 3.63, "Nd": 3.63}, "method": "Learned potentials made this structure. NEP89 quenched the two films, and PET-MAD relaxed them, and then, with every mass set to 25 u, melted the middle of the stack at 5000 K, held it at 3200 K for 4.5 ps, cooled it to 1400 K in 9 ps and then to 100 K, and relaxed it. r²SCAN in our DFT code at 500 eV (PAW, Γ point, dipole correction) then relaxed it for up to 12 steps, towards 0.12 eV/Å. Atoms tagged 0 stayed where the potentials put them, and those tagged 2 moved as one body. The undoped stacks' and crystalline oxides' values were calculated beforehand in our DFT code, with the same PAW files. A threshold shift is the vacuum step of a blank, which is the same stack with a layer of HfO₂, less this stack's. The learned potential is poor for open 4f shells, so it melted Y in place of Dy, and only the DFT relaxation tells the two apart. There Dy is trivalent, with its 4f electrons held in the core, so their levels are left out of the gap. The learned potential is poor for open 4f shells, so it melted La in place of Nd, and only the DFT relaxation tells the two apart. There Nd is trivalent, with its 4f electrons held in the core, so their levels are left out of the gap.", "check_against_measurements": "This method missed its check: for six elements, differences between mean shifts were 0.32 V off, where 0.25 was allowed and predicting no change gives 0.44. That supports a large change's direction, and not its size. The other quantities are unchecked. Measured with Dy alone, in other stacks: about −0.25 V from a 1 nm cap, of which an unknown share reached the interface (Van Elshocht et al., Journal of Vacuum Science and Technology B 27, 209, 2009). No measured shift was compared for Nd.", "limits": "There is no silicon channel, gate metal or fixed charge, and the layer was put at the interface by hand. The potentials have no explicit long-range electrostatics. PET-MAD's energies favour large dipoles more than r²SCAN's do, so it probably exaggerates differences between layers. The slab's free faces can set its gap. The melt's height is fixed by an assumed volume for each oxide, which the added thickness mostly repeats.", "note": "This is one small glass. Its step scatters from glass to glass by 0.6 to 1.2 V, depending on the layer, so only the mean of many is a prediction. A state's shares are as our DFT code divides it among the atoms, and another division would give other shares.", "caution": "Some of these results are doubtful; see the notes after them.", "zero_of_the_shifts": "The blank only adds HfO₂ to HfO₂, which should shift nothing, yet its vacuum step lies 0.26 ± 0.05 V from that of the stack with no layer, for an unknown cause. So the zero of these shifts is unsure by about that much, and those from the blank were mostly more negative than the measured ones.", "threshold_shift_of_all_cells_V": {"mean": -0.592, "standard_error": 0.069, "cells": 128, "mean_from_the_stack_with_no_layer": -0.327}, "r2SCAN": {"vacuum_step_hafnia_less_silica_eV": -0.762, "slab_gap_eV": 4.38, "highest_filled_state_shares": {"O": 0.95, "Si": 0.0, "Hf": 0.04, "Nd": 0.01, "Dy": 0.0}, "lowest_empty_state_shares": {"O": 0.53, "Si": 0.02, "Hf": 0.36, "Nd": 0.03, "Dy": 0.07}, "threshold_shift_V": -0.012, "largest_force_left_eV_per_angstrom": 0.096, "dopants": {"Dy": {"effective_coordination_number": 5.22, "oxygen_bond_angstrom": 2.232, "share_of_its_oxygens_on_Si": 0.62, "share_of_its_oxygens_on_Hf": 0.38}, "Nd": {"effective_coordination_number": 5.0, "oxygen_bond_angstrom": 2.357, "share_of_its_oxygens_on_Si": 0.84, "share_of_its_oxygens_on_Hf": 0.16}}, "Si_O_Si_bridges": 38, "oxygens_on_one_Si": 20, "O_O_bonds": 0}, "structure_from_the_learned_potentials": {"cell_angstrom": [10.5, 10.5, 29.0], "elements": "O O O O O O Si O O O O Si O Si O O O O O O Si Si O O O Si O O Si Si O O Si O O O Si Si O O O Si O Si O Si O O O O O Si Si Si O O Si Si O Si O Si O Si O O O Si O O O Si O O O Hf O O O Hf Hf Hf O O O Hf Hf O O O O O O O O O O O Hf O O Hf O Hf O Hf O O Hf Hf O O Hf O O Hf Hf Hf O O O O O Hf Hf Hf O O O O O O Hf O O O Hf Hf O O Hf Hf O O Nd O O Nd Dy Nd Dy O O O O O Dy Nd O O O O O Dy", "tags": "10001101011011010100010001101011110100110100101110011000110110110010001012112222121121221212222111111221211221212112211222212111121221121112221211111111111111111111", "positions_angstrom": [[2.161, 1.923, 15.294], [0.661, 9.747, 8.101], [6.392, 0.08, 5.837], [7.056, 6.276, 7.726], [6.404, 0.665, 10.201], [6.532, 4.61, 9.686], [3.548, 4.322, 8.348], [3.818, 0.002, 16.343], [1.014, 5.761, 5.478], [1.614, 9.598, 10.698], [3.86, 0.662, 13.721], [2.032, 4.522, 5.777], [3.056, 5.808, 12.34], [6.447, 9.518, 9.834], [0.21, 8.219, 5.983], [8.578, 1.983, 9.363], [8.786, 9.761, 6.826], [3.551, 5.248, 9.687], [6.623, 9.384, 8.251], [3.448, 2.837, 8.996], [7.683, 5.137, 8.657], [3.744, 6.963, 13.369], [4.848, 4.446, 7.379], [6.923, 8.059, 5.901], [3.56, 4.6, 5.126], [10.443, 5.716, 9.372], [7.205, 2.865, 11.463], [0.083, 6.417, 7.89], [1.455, 10.483, 9.363], [8.781, 2.547, 7.851], [7.806, 8.952, 10.559], [10.082, 1.909, 14.576], [3.634, 1.21, 15.226], [3.339, 6.554, 14.887], [0.452, 0.403, 5.723], [2.287, 3.486, 11.27], [10.4, 6.648, 6.28], [6.131, 1.59, 6.404], [0.506, 4.16, 9.403], [7.623, 0.397, 16.431], [1.228, 3.154, 5.328], [0.639, 2.011, 15.819], [7.602, 1.926, 6.963], [0.953, 1.858, 6.29], [0.657, 6.555, 10.514], [5.069, 4.354, 5.772], [8.826, 5.697, 9.671], [9.77, 9.096, 12.465], [7.192, 5.208, 12.412], [2.431, 1.623, 6.899], [10.278, 2.245, 7.344], [0.858, 3.016, 10.524], [7.698, 1.559, 10.654], [3.51, 1.493, 8.091], [5.62, 2.829, 5.452], [5.017, 1.381, 7.557], [8.319, 9.544, 11.981], [6.483, 4.314, 11.282], [8.871, 6.285, 5.793], [3.385, 4.674, 11.211], [1.03, 1.519, 9.801], [7.275, 6.494, 6.135], [4.883, 4.114, 11.698], [10.157, 7.096, 15.043], [2.263, 4.556, 7.389], [8.531, 4.134, 7.719], [5.137, 8.928, 10.49], [10.399, 9.663, 6.656], [6.222, 5.468, 5.38], [3.064, 0.186, 8.9], [3.073, 8.33, 12.833], [7.186, 9.444, 6.716], [7.38, 9.168, 13.248], [3.975, 10.207, 23.862], [3.858, 9.091, 19.822], [9.381, 7.592, 19.687], [9.211, 2.56, 21.861], [7.471, 7.767, 23.817], [7.477, 10.21, 23.865], [5.722, 3.808, 23.445], [5.707, 2.773, 19.734], [7.474, 1.149, 22.34], [7.098, 3.127, 14.398], [7.378, 1.376, 20.17], [3.973, 2.514, 23.812], [0.486, 0.11, 18.633], [3.977, 6.394, 22.339], [9.224, 0.03, 22.051], [6.925, 5.585, 15.806], [3.972, 4.957, 23.87], [0.587, 6.526, 20.152], [2.217, 2.554, 21.859], [0.478, 4.954, 23.874], [9.219, 7.808, 21.859], [5.726, 0.031, 22.047], [7.323, 4.065, 19.905], [0.266, 3.804, 19.447], [9.654, 6.147, 13.82], [2.189, 2.714, 19.735], [7.461, 7.024, 20.154], [0.612, 1.36, 20.268], [5.727, 9.059, 23.437], [5.72, 2.557, 21.856], [3.985, 5.239, 18.604], [7.472, 4.959, 23.874], [8.968, 2.893, 19.657], [8.188, 3.505, 17.618], [0.468, 2.512, 23.815], [9.221, 3.809, 23.449], [5.585, 7.838, 19.75], [5.726, 5.278, 22.055], [4.005, 1.377, 20.164], [7.474, 6.397, 22.344], [3.915, 6.578, 20.203], [5.698, 1.374, 18.187], [2.228, 9.056, 23.437], [0.478, 6.391, 22.342], [7.576, 0.1, 18.398], [2.39, 6.568, 18.028], [2.233, 7.803, 21.852], [7.467, 2.516, 23.817], [3.981, 7.765, 23.81], [9.226, 5.282, 22.062], [2.158, 7.917, 19.686], [3.974, 1.145, 22.337], [0.631, 4.991, 17.789], [2.422, 4.036, 18.115], [2.071, 9.198, 17.999], [8.966, 9.151, 18.468], [0.483, 7.762, 23.809], [0.474, 9.044, 19.963], [2.226, 5.276, 22.052], [9.225, 9.06, 23.442], [0.736, 8.261, 14.575], [0.516, 6.391, 16.221], [0.476, 10.203, 23.868], [7.308, 5.31, 17.804], [3.989, 0.101, 18.435], [5.585, 6.548, 18.207], [2.222, 0.028, 22.048], [0.473, 1.144, 22.342], [2.224, 3.808, 23.445], [5.992, 9.371, 18.583], [5.727, 7.806, 21.852], [5.285, 4.421, 14.376], [5.331, 6.819, 13.356], [5.527, 4.02, 17.919], [3.829, 10.275, 11.697], [2.28, 7.949, 16.18], [9.111, 3.717, 13.408], [7.408, 7.02, 13.953], [10.235, 2.996, 11.638], [0.327, 0.552, 16.556], [3.994, 3.901, 20.085], [9.216, 6.048, 18.268], [9.283, 1.273, 18.521], [6.722, 2.366, 16.385], [9.248, 10.173, 14.904], [2.25, 1.246, 18.362], [8.452, 0.681, 11.786], [0.362, 3.463, 16.526], [4.655, 2.461, 15.52], [8.818, 7.901, 15.487], [0.979, 7.921, 12.055]]}, "structure_after_r2SCAN": {"cell_angstrom": [10.5, 10.5, 29.0], "elements": "O O O O O O Si O O O O Si O Si O O O O O O Si Si O O O Si O O Si Si O O Si O O O Si Si O O O Si O Si O Si O O O O O Si Si Si O O Si Si O Si O Si O Si O O O Si O O O Si O O O Hf O O O Hf Hf Hf O O O Hf Hf O O O O O O O O O O O Hf O O Hf O Hf O Hf O O Hf Hf O O Hf O O Hf Hf Hf O O O O O Hf Hf Hf O O O O O O Hf O O O Hf Hf O O Hf Hf O O Nd O O Nd Dy Nd Dy O O O O O Dy Nd O O O O O Dy", "tags": "10001101011011010100010001101011110100110100101110011000110110110010001012112222121121221212222111111221211221212112211222212111121221121112221211111111111111111111", "positions_angstrom": [[2.062, 1.699, 14.97], [0.661, 9.747, 8.101], [6.392, 0.08, 5.837], [7.056, 6.276, 7.726], [6.332, 0.52, 10.221], [6.516, 4.58, 9.648], [3.548, 4.322, 8.348], [3.788, -0.096, 16.074], [1.014, 5.761, 5.478], [1.648, 9.568, 10.668], [3.963, 0.641, 13.477], [2.032, 4.522, 5.777], [2.961, 5.824, 12.24], [6.436, 9.386, 9.825], [0.21, 8.219, 5.983], [8.522, 1.92, 9.332], [8.786, 9.761, 6.826], [3.53, 5.265, 9.66], [6.623, 9.384, 8.251], [3.448, 2.837, 8.996], [7.683, 5.137, 8.657], [3.771, 6.879, 13.264], [4.848, 4.446, 7.379], [6.923, 8.059, 5.901], [3.56, 4.6, 5.126], [10.428, 5.687, 9.353], [7.068, 2.742, 11.381], [0.083, 6.417, 7.89], [1.449, 10.482, 9.356], [8.781, 2.547, 7.851], [7.835, 8.838, 10.472], [9.961, 1.681, 14.344], [3.592, 1.118, 14.969], [3.44, 6.364, 14.772], [0.452, 0.403, 5.723], [2.217, 3.488, 11.228], [10.4, 6.648, 6.28], [6.131, 1.59, 6.404], [0.448, 4.12, 9.352], [7.52, 0.164, 16.157], [1.228, 3.154, 5.328], [0.562, 1.78, 15.544], [7.602, 1.926, 6.963], [0.953, 1.858, 6.29], [0.689, 6.49, 10.48], [5.069, 4.354, 5.772], [8.816, 5.707, 9.668], [9.798, 9.025, 12.36], [7.188, 5.061, 12.36], [2.431, 1.623, 6.899], [10.278, 2.245, 7.344], [0.791, 3.0, 10.5], [7.628, 1.457, 10.604], [3.51, 1.493, 8.091], [5.62, 2.829, 5.452], [5.017, 1.381, 7.557], [8.341, 9.448, 11.88], [6.428, 4.222, 11.225], [8.871, 6.285, 5.793], [3.321, 4.662, 11.162], [1.008, 1.5, 9.788], [7.275, 6.494, 6.135], [4.819, 4.104, 11.661], [10.118, 6.886, 14.862], [2.263, 4.556, 7.389], [8.531, 4.134, 7.719], [5.156, 8.713, 10.44], [10.399, 9.663, 6.656], [6.222, 5.468, 5.38], [3.064, 0.186, 8.9], [3.125, 8.299, 12.846], [7.186, 9.444, 6.716], [7.413, 9.042, 13.144], [3.888, 9.919, 23.572], [3.781, 8.824, 19.559], [9.298, 7.322, 19.402], [9.124, 2.273, 21.571], [7.384, 7.479, 23.527], [7.39, 9.922, 23.575], [5.635, 3.52, 23.155], [5.624, 2.51, 19.469], [7.387, 0.862, 22.05], [7.014, 2.942, 14.215], [7.301, 1.096, 19.89], [3.886, 2.226, 23.522], [0.408, -0.14, 18.351], [3.89, 6.107, 22.049], [9.137, -0.257, 21.761], [6.876, 5.425, 15.604], [3.885, 4.67, 23.58], [0.512, 6.25, 19.858], [2.13, 2.266, 21.57], [0.39, 4.666, 23.585], [9.132, 7.52, 21.569], [5.639, -0.256, 21.758], [7.247, 3.794, 19.658], [0.18, 3.528, 19.173], [9.563, 5.909, 13.695], [2.098, 2.454, 19.459], [7.373, 6.728, 19.835], [0.514, 1.091, 19.981], [5.64, 8.772, 23.147], [5.633, 2.27, 21.567], [3.909, 4.969, 18.34], [7.385, 4.671, 23.584], [8.886, 2.607, 19.372], [8.092, 3.255, 17.364], [0.38, 2.224, 23.525], [9.134, 3.521, 23.159], [5.494, 7.58, 19.46], [5.639, 4.991, 21.765], [3.913, 1.101, 19.882], [7.387, 6.11, 22.055], [3.838, 6.307, 19.929], [5.615, 1.121, 17.936], [2.141, 8.769, 23.148], [0.391, 6.104, 22.052], [7.475, -0.165, 18.113], [2.336, 6.327, 17.769], [2.146, 7.516, 21.563], [7.38, 2.228, 23.528], [3.894, 7.477, 23.52], [9.139, 4.994, 21.772], [2.088, 7.656, 19.415], [3.887, 0.858, 22.047], [0.568, 4.747, 17.547], [2.338, 3.786, 17.859], [2.04, 8.979, 17.741], [8.842, 8.879, 18.211], [0.396, 7.475, 23.519], [0.392, 8.77, 19.65], [2.139, 4.988, 21.762], [9.138, 8.773, 23.152], [0.724, 7.996, 14.351], [0.492, 6.17, 16.014], [0.388, 9.916, 23.578], [7.234, 5.073, 17.609], [3.91, -0.148, 18.166], [5.484, 6.297, 17.929], [2.135, -0.26, 21.759], [0.386, 0.856, 22.052], [2.136, 3.52, 23.155], [5.884, 9.109, 18.285], [5.64, 7.519, 21.563], [5.272, 4.34, 14.246], [5.336, 6.674, 13.153], [5.466, 3.77, 17.67], [3.836, 10.124, 11.546], [2.239, 7.71, 15.962], [9.017, 3.576, 13.378], [7.389, 6.869, 13.809], [10.14, 2.969, 11.573], [0.275, 0.312, 16.282], [3.912, 3.63, 19.818], [9.153, 5.781, 17.996], [9.196, 0.999, 18.224], [6.595, 2.134, 16.139], [9.157, 9.987, 14.718], [2.159, 1.016, 18.082], [8.432, 0.584, 11.7], [0.284, 3.234, 16.25], [4.512, 2.43, 15.329], [8.824, 7.735, 15.33], [1.04, 7.871, 11.992]]}, "notes_on_the_results": {"known_limit": "Where our DFT code holds a lanthanide's 4f shell in the core, it uses pslibrary's PAW files with an added f projector. That projector was set by agreement with VASP, so a repeat in VASP isn't wholly independent. "}, "run_times": ["melt and quench of 2 cells with the learned potential PET-MAD, 64 runs (164 atoms): 3,372 to 6,911 s each on 4 vCPUs (AMD EPYC).", "r²SCAN relaxation in our DFT code, 128 runs (164 atoms): 130 to 1,704 s each on 16 vCPUs (AMD EPYC, Intel Xeon).", "HSE06 single point in our DFT code, 4 runs (164 atoms): 450 to 790 s each on 16 vCPUs (AMD EPYC)."]}